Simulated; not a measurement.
{"formula": "Li6O(PO4)Br", "space_group": "F-43m", "property": "band gap under pressure", "method": {"name": "r²SCAN, from cells of slightly less and more volume with the shape and atoms relaxed, at 0 K", "program": "dft", "known_error": "In our tests of r²SCAN on nine mostly stiff crystals without moments, the gap's dE/d ln V was on average 1.0 eV from the measured one and its dE/dP 7 meV per GPa, though a soft crystal's error per GPa can be many times that."}, "notes": ["The remaining notes are on the crystal's structure and ground state.", "The gap in r²SCAN is typically 20 to 30% too narrow, by our tests."], "structure": {"cell": {"a": 8.271}, "sites": [["Li", "24f", 0.2329, 0, 0], ["P", "4c", 0.25, 0.25, 0.25], ["O", "4a", 0, 0, 0], ["O", "16e", 0.3579, 0.3579, 0.3579], ["Br", "4d", 0.75, 0.75, 0.75]], "relaxed_in": "r²SCAN", "starting_structure": "a calculated one from the Materials Project"}, "values": {"gap_slope_with_pressure_meV_per_GPa": 98.4, "gap_slope_with_log_volume_eV": -6.35, "least_direct_gap_slope_with_log_volume_eV": -6.35, "hydrostatic_bulk_modulus_GPa": 64.5}, "ground_state": {"method": "r²SCAN", "program": "dft", "energy_above_hull_meV_per_atom": 0, "band_gap_eV": 6.16, "magnetic_order": "none"}, "notes_on_the_results": {"notes": ["With 2% less and more volume (steps of 0.02 in ln V), and the shape and atoms relaxed, the pressure changes by +1.35 and −1.24 GPa, which is a bulk modulus of 64.5 GPa.", "The r²SCAN gap changes by +129 meV when squeezed and by −125 meV when stretched, so dE/d ln V is −6.35 eV and dE/dP is 98.4 meV per GPa.", "The gap stays direct, so the least direct gap has nearly the same slope."]}, "run_times": {"this_property": ["r²SCAN relaxation in a fixed cell, 3 runs (13 atoms, 7×7×7 k-mesh): from 13 s (1 step) to 22 s (4 steps) on 4 vCPUs (AMD EPYC), summing to 56 s.", "r²SCAN single point with band energies, 3 runs (13 atoms, 4×4×4 k-mesh, bands at 22 k-points): 7 to 10 s each on 4 vCPUs (AMD EPYC), summing to 25 s.", "Together these used 5.4 vCPU-minutes."]}}